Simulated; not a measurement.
{"formula": "CsPuS2", "space_group": "R-3m", "property": "magnetic ordering temperature, exchange couplings and magnons", "method": {"name": "r²SCAN+rVV10 fit to collinear orders' energies, with a classical Monte Carlo", "program": "The DFT code and UppASD 6.0.2", "known_error": "Our tests had too few crystals with such spins to give its error."}, "notes": ["These values belong to the calculated collinear order, which may well not be the real one, and another order would have others.", "The couplings are from the energies of collinear orders, with the relaxed crystal held. 14 runs were made, in cells of up to 16 atoms. The k-meshes have 40 to 100 points. The order's distortion, which is averaged out of the structure, is left out of these runs too. It lowers the calculated order, so the model can understate that order's stability and its ordering temperature.", "The Curie–Weiss temperature is much rougher than an ordering temperature, and can have the wrong sign where couplings compete.", "With the same couplings, quantum spins S would have mean-field and Curie–Weiss temperatures (S + 1)/S times as large as these classical ones.", "The remaining notes are on the crystal's structure and ground state.", "A partly filled 5f shell has several states in r²SCAN, and a calculation can end in one that is up to 0.1 eV per atom above the lowest, with another gap and another ranking of the magnetic orders.", "r²SCAN puts the filled 5f levels of plutonium too high and the empty ones too low, so the real gap may be much wider than r²SCAN's.", "r²SCAN+rVV10 can choose the wrong magnetic order, or give one to a crystal that really has none."], "caution": "Some of these results are doubtful; see the notes after them.", "structure": {"cell": {"a": 4.18, "c": 23.95}, "sites": [["Cs", "3a", 0, 0, 0], ["Pu", "3b", 0, 0, 0.5], ["S", "6c", 0, 0, 0.228]], "relaxed_in": "r²SCAN+rVV10", "starting_structure": "a calculated one from the Alexandria database"}, "values": {"curie_temperature_K": null}, "ground_state": {"method": "r²SCAN+rVV10", "program": "dft", "energy_above_hull_meV_per_atom": 0, "magnetic_order": "ferromagnetic", "kind_of_order_is_decided_in_this_method": false}, "notes_on_the_results": {"notes": ["The fit is too poor for any of the figures below to be given as a value. Such a misfit comes from couplings of more than two spins, from orbitals that are filled differently in different orders, or from longer couplings than could be fitted.", "They are fitted to E = −Σ J e·e over pairs of unit vectors, so a positive J favours parallel spins. There are 4 couplings, out to 8.4 Å, which take in those of longer bonds. Of the couplings, 2 are too small to tell from none, and taken as none. The fit misses the energies by 7.3 meV per spin, where those energies span 46 meV per spin. The spins are Pu 5.0 μB, by the orders' net moments. Spin–orbit coupling is left out, and the functional describes the f moments of Pu badly, so what follows may be far from the truth.", "The chief couplings in meV, each with the first atom's number of such neighbours: Pu–Pu +6.23 (6 at 7.24 Å), −4.28 (6 at 8.34 Å).", "All of one atom's couplings add up to: Pu +11.7 meV.", "Cooled in UppASD, the model ends in another collinear order, 26 meV per spin below this order. That gain is 81.5% of the cooled state's energy. In that state the Pu–Pu pairs at 8.34 Å that are parallel in this order have a mean cosine of −1.00.", "In a classical Monte Carlo (UppASD) the cooled state orders at 208 K, against 244 K in mean field. That state isn't the collinear order that was calculated. The Curie–Weiss temperature is +45 K for these classical spins.", "The remaining notes are on the crystal's structure and ground state.", "The ground state's moments on plutonium are the spins alone, without the orbital moments that spin–orbit coupling brings. The real moments on plutonium, and their order, may be quite different, or they may vanish.", "The gap depends on the magnetic order: on the k-points of the final runs in r²SCAN+rVV10, an order with opposed spins at +7.1 meV per Pu has a gap about 0.5 eV wider than the given order's.", "A distortion to a lower symmetry strains the crystal by up to 0.7%, which is averaged out in the structure that is given."]}, "run_times": {"this_property": ["r²SCAN+rVV10 single point, 6 runs (8 atoms, spin-polarised): from 81 s (80 k-points) to 6.6 min (100 k-points) on 4 vCPUs (Intel Xeon), summing to 16 min.", "r²SCAN+rVV10 single point, 8 runs (16 atoms, spin-polarised): from 31 s (40 k-points) to 2.1 min (48 k-points) on 16 vCPUs, summing to 11 min.", "UppASD, classical Heisenberg Monte Carlo temperature scan with the model's ground state (4 spins and 24 couplings per cell, supercells of some thousands of spins): 22 s on 16 vCPUs (Intel Xeon).", "Together these used 4.0 vCPU-hours."]}}